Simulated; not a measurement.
{"formula": "CuIn2PSe2", "space_group": "I-4m2", "property": "electric field gradients and quadrupole couplings", "method": {"name": "r²SCAN+rVV10", "program": "dft", "known_error": "In our tests on 74 crystals, 83 quadrupole couplings of various elements lay typically 10% from the measured ones, and within 25% four times in five, though small ones can be far off."}, "notes": ["The gradients are for atoms at rest. Vzz is the tensor's principal value of largest size. A coupling is the size of eQVzz/h, for the isotope's tabulated quadrupole moment Q (Stone, IAEA, INDC(NDS)-0833, 2021).", "Spin–orbit coupling is left out, which can move the gradients at and beside In. In our tests it moved some heavy elements' by next to nothing, and Bi's in Bi₂Se₃ by over half.", "The remaining notes are on the crystal's structure and ground state.", "r²SCAN+rVV10 puts Cu's and Ag's filled d levels too high, so such a compound's gap is typically 0.6 to 1.1 eV too narrow, and can close."], "caution": "Some of these results are doubtful; see the notes after them.", "structure": {"cell": {"a": 4.131, "c": 17.335}, "sites": [["Cu", "2a", 0, 0, 0], ["In", "4e", 0, 0, 0.3352], ["P", "2c", 0, 0.5, 0.25], ["Se", "4f", 0, 0.5, 0.5722]], "relaxed_in": "r²SCAN+rVV10", "starting_structure": "a calculated one, made by putting other elements into a structure from the Materials Project or the Crystallography Open Database and relaxing it with the learned potential PET-OMat"}, "values": {"sites": {"Cu": {"Vzz_1e21_V_per_m2": -0.31, "asymmetry": 0.0, "Vzz_axis": "along c", "isotope": "63Cu", "quadrupole_coupling_size_MHz": 1.65, "highest_NQR_line_MHz": 0.823}, "In": {"Vzz_1e21_V_per_m2": 4.48, "asymmetry": 0.95, "isotope": "115In", "quadrupole_coupling_size_MHz": 83.5, "highest_NQR_line_MHz": 12.8}, "P": {"Vzz_1e21_V_per_m2": 0.29, "asymmetry": 0.0}, "Se": {"Vzz_1e21_V_per_m2": -15.2, "asymmetry": 0.56}}}, "ground_state": {"method": "r²SCAN+rVV10", "program": "dft", "energy_above_hull_meV_per_atom": 12, "magnetic_order": "none"}, "notes_on_the_results": {"notes": ["By Löwdin's projections, Cu's d orbitals hold 9.83 electrons, and dxy + dx²−y² − (dxz + dyz)/2 − dz² is −0.03, with z along the axis of Vzz. These counts move charge from anions to cations, so they compare only between sites with like neighbours, and to about 0.03 electron. A positive imbalance makes Vzz more positive, but uneven p orbitals, which aren't counted, often outweigh it.", "Where the asymmetry is near 1, Vzz's sign and axis say little."]}, "run_times": {"this_property": ["r²SCAN+rVV10 single point with electric field gradients (6 atoms, 243 k-points): 15 s on 4 vCPUs (Intel Xeon).", "r²SCAN+rVV10 single point (6 atoms, 243 k-points): 14 s on 4 vCPUs (AMD EPYC).", "Together these used 1.9 vCPU-minutes."]}}